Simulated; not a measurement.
{"formula": "Ba4PtTi2O10", "space_group": "Cmce", "property": "point defect", "of": {"defect": "Nb on Ti's site"}, "method": {"name": "r²SCAN supercell at one k-point, searched from several starting structures in PBEsol, relaxed in VASP, given its energies by single points in our DFT code, corrected for its size, and set against HSE06's band edges", "program": "VASP 6.6.1 for the supercells' structures, with our DFT code for their energies, our DFT code for the band edges and the permittivity, and pydefect 0.10.1 for the correction", "known_error": "Twenty donors' levels were 0.15 eV from measured ones on average, but the seven deeper than 0.1 eV were 0.4 off and the worst 1.4; formation energies were 0.5 eV off for Schottky and Frenkel pairs, nearly all in halides, and a like calculation of neutral oxygen vacancies was 0.8 eV off. All those tests but the oxygen vacancies' had VASP's energies for the supercells, and not our DFT code's. The cells weren't relaxed again in our DFT code, which would usually change the energies only slightly. A capture's relaxation and emission peak are more sensitive to that."}, "notes": ["Charges from +1 to −1 were calculated, in a supercell of 102 atoms whose images lie 11.0 Å apart. There, at one mean-value k-point, away from Γ, VASP relaxed eleven defect structures with PBEsol, and then, with r²SCAN, the best at each charge that the defect held. A relaxation stops, often at its first step in the second functional, once it is predicted to gain under 4 meV more in the first or 8 meV in the second, and that gain is counted. One that runs out of steps may have up to 50 meV left. The size correction (after Kumagai and Oba) uses a static permittivity of 17 to 35 by axis.", "Where Nb has a partly filled d or f shell, its levels are less sure, since r²SCAN misplaces such a shell.", "Each charge's spin was chosen at a k-point that splits degenerate levels, and in PBEsol unless another came close there, so a higher one may be the true one. Only the nearest neighbours are listed, so longer bonds may be left out. In such a compound of Pt and Ti, HSE06's gap may be too wide as well as too narrow, and the levels' depths err with it. The edges' error also passes into the formation energies of charged states, and of those with a shallow or localised carrier.", "The remaining notes are on the crystal's structure and ground state.", "In our tests on compounds of Rh, Ir, Pd, Pt or Au with oxygen or a halogen, the gap in r²SCAN was typically 30 to 50% narrower than HSE06's, which may itself be too wide.", "With spin–orbit coupling a gap in r²SCAN is usually too narrow, so it needn't be nearer the real one than the gap without."], "caution": "The crystal's structure or ground state is in some doubt; see the notes after the results.", "values": {"host_band_gap_eV": 3.71, "stable_charges": [1, -1], "transition_levels": [{"charges": "+1/-1", "above_valence_band_eV": 2.48, "below_conduction_band_eV": 1.23}], "formation_energy_with_fermi_level_at_valence_band_top_eV": {"+1": -1.41, "0": 1.36, "-1": 3.54}, "formation_energy_with_fermi_level_in_mid_gap_eV": 0.45, "growth_for_these_energies": {"favours_the_defect": "most", "chemical_potentials_from_elements_at_0_K_eV": {"Nb": -8.15, "Ti": -8.39}, "in_equilibrium_with": ["elemental Pt", "solid Ba₅Nb₄O₁₅ from the Materials Project", "solid Ba₂PtO₃ (structure by analogy)", "solid Ba₄Pt₃O₉ from the Materials Project"]}, "capture_of_a_carrier": {"charge_before": -1, "captures": "hole", "zero_phonon_line_eV": 2.18, "relaxation_energy_eV": null, "mean_phonon_energy_meV": null, "huang_rhys_factor": null, "classical_barrier_to_nonradiative_capture_eV": null, "emission_peak_if_radiative_eV": null, "emission_width_at_300_K_eV": null}}, "structure": {"cell": {"a": 5.786, "b": 13.403, "c": 13.134}, "sites": [["Ba", "8f", 0, 0.0306, 0.3593], ["Ba", "8f", 0, 0.2346, 0.1049], ["Pt", "4a", 0, 0, 0], ["Ti", "8f", 0, 0.1368, 0.8444], ["O", "8e", 0.25, 0.3767, 0.25], ["O", "8f", 0, 0.0352, 0.151], ["O", "8f", 0, 0.2302, 0.351], ["O", "16g", 0.2251, 0.1095, 0.9615]], "relaxed_in": "r²SCAN", "starting_structure": "a calculated one from the Materials Project"}, "ground_state": {"method": "r²SCAN", "program": "our DFT code", "energy_above_hull_meV_per_atom": 0, "magnetic_order": "none"}, "notes_on_the_results": {"notes": ["Aligned by the mean electrostatic potential, HSE06's valence-band top lies 0.85 eV below r²SCAN's, and its conduction-band bottom 0.46 eV above r²SCAN's, whose gap is 2.40 eV with the supercell's settings. These values leave out spin–orbit coupling, which narrows the ground state's gap by 0.11 eV. Unless it is said below, a deep level stays put while those edges move, so its depth changes by that edge's shift.", "The formation energies and levels are from single points in our DFT code with r²SCAN, at the same k-point, on the structures that VASP relaxed: the perfect cell's and the defect's at charges of +1, 0 and −1. The elements' energies are our DFT code's too, as the chemical potentials are. The structures, the spins, the orbitals that decide which states count and the relaxation that follows a capture are VASP's. So are r²SCAN's own gap and band edges above, and the energy by which the perfect crystal traps a carrier, which therefore compares only roughly with the energies here.", "The level (+1/−1) takes more than one electron at once (negative U), and there the charge 0 lies 0.29 eV higher.", "At a charge of +1, it has 6 O at 1.87 to 2.24 Å, where Ti had 6 O at 1.78 to 2.31 Å. At a charge of −1, it has 6 O at 1.90 to 2.21 Å, where Ti had 6 O at 1.78 to 2.31 Å, and 2 O atoms have moved 0.6 to 0.8 Å off their sites.", "At a charge of −1 the defect can capture a hole from the valence-band top, which frees 2.18 eV. The energy that the atoms then give to phonons is uncertain, since before they move the captured carrier may lie partly in a band, so it isn't given, and nor is what follows from it. Any error in HSE06's gap passes into these energies. This capture is at the level (0/−1), 2.18 eV above the valence-band top and 1.52 eV below the conduction-band bottom. That isn't among the levels above, since the state at a charge of 0 misses being stable by 0.29 eV where it comes nearest. In that state, with one unpaired electron and 57% of the atoms' spin on one Pt, it has 6 O at 1.88 to 2.24 Å, where Ti had 6 O at 1.78 to 2.31 Å. Transitions within Nb's own d or f shells weren't calculated. The hole is taken from its band's edge, though by this method it first traps itself in this crystal, by 0.55 eV, which would lower the zero-phonon line by as much.", "O₂ is taken as no richer than at 1000 K and 1 bar, and all else is at 0 K. With the Fermi level less than 1.41 eV above the valence-band top, or less than 0.16 eV below the conduction-band bottom, its energy is below zero, so it would form until it had pushed the Fermi level back.", "The remaining notes are on the crystal's structure and ground state.", "The ground state's band edges weren't searched for again with spin–orbit coupling, so its gap with that may be too wide."]}, "run_times": {"this_property": ["Our DFT code, HSE06 single point with band energies (34 atoms, 24 k-points, bands at 1 k-point): 3.3 min on 32 vCPUs (AMD EPYC).", "Our DFT code, r²SCAN single point with band energies (34 atoms, 75 k-points, bands at 4 k-points): 15 s on 16 vCPUs (AMD EPYC).", "Our DFT code, r²SCAN DFPT Γ-point phonons, permittivity and Born charges with their ground state (34 atoms, 30 k-points, further k-points of its own for the field's response): 3.3 min on 16 vCPUs (AMD EPYC).", "pydefect, finite-size charge corrections, 11 runs: 2 to 4 s each on 4 vCPUs (AMD EPYC), summing to 32 s.", "Our DFT code, r²SCAN single point, 4 runs (102 atoms, 1 k-point): from 81 s to 2.2 min (spin-polarised) on 4 vCPUs (Intel Xeon), summing to 7.0 min.", "Its runs, timed or not, include those on the perfect crystal, and any on an element, but not those behind its hull of competing phases."]}}